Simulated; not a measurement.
{"formula": "TaIBr3", "space_group": "Immm", "property": "effective masses", "method": {"name": "r²SCAN+rVV10 without spin–orbit coupling or phonons, as the bare bands' conductivity masses, averaged over each edge's carriers at 300 K", "program": "The DFT code and BoltzTraP2 26.3.1", "known_error": "We have no test on bands as narrow as its holes', whose masses depend strongly on the functional, and whose real carriers often hop as small polarons, while in our tests the electrons' masses of 12 semiconductors were 8% off HSE06's."}, "notes": ["A carrier's mass is the harmonic mean over directions.", "The distance to the next band is the least at one k-point, among the states within 0.1 eV of the edge.", "Spin–orbit coupling on its heavy atoms can change the masses markedly.", "Coordinates of k are in the reciprocal axes of the conventional cell.", "The remaining notes are on the crystal's structure and ground state.", "The gap of a halide in r²SCAN+rVV10 is typically 25 to 35% too narrow, by our tests."], "caution": "Some of these results are doubtful; see the notes after them.", "values": {"electron_mass_mₑ": 2.2, "electron_masses_by_direction_mₑ": {"along c": 1.9, "along a": 1.9, "along b": 3.0}, "electron_density_of_states_mass_mₑ": 3.0, "effective_density_of_conduction_states_at_300_K_per_cm3": 1.3e+20, "conduction_bottom_at": "near k = (0, 0.17, 0)", "distance_to_the_next_conduction_band_eV": 0.37, "hole_mass_mₑ": 6.9, "hole_masses_by_direction_mₑ": {"along a": 3.0, "along c": 14, "along b": 38}, "hole_density_of_states_mass_mₑ": 14, "effective_density_of_valence_states_at_300_K_per_cm3": 1.3e+21, "valence_top_at": "near k = (0.1, 0.5, 0.5)", "distance_to_the_next_valence_band_eV": 0.2}, "structure": {"cell": {"a": 7.353, "b": 8.528, "c": 9.863}, "sites": [["Ta", "4e", 0.293, 0, 0], ["I", "4i", 0, 0, 0.1967], ["Br", "4j", 0.5, 0, 0.2099], ["Br", "8n", 0.2586, 0.2872, 0]], "relaxed_in": "r²SCAN+rVV10", "starting_structure": "a calculated one, made by putting other elements into a structure from the Materials Project or the Crystallography Open Database and relaxing it with the learned potential PET-OMat"}, "ground_state": {"method": "r²SCAN+rVV10", "program": "dft", "energy_above_hull_meV_per_atom": 7, "magnetic_order": "none"}, "notes_on_the_results": {"notes": ["With spin–orbit coupling the valence top is at Γ, so the holes' masses may differ from these."]}, "run_times": {"this_property": ["r²SCAN+rVV10 single point with band energies, 2 runs (10 atoms, 3×3×3 k-mesh): 13 s (bands at 2 k-points) and 27 s (bands at 38 k-points) on 4 vCPUs (Intel Xeon).", "r²SCAN+rVV10 single point with band energies, 4 runs (10 atoms, 3×3×3 k-mesh): from 7 s (bands at 120 k-points) to 24 s (bands at 320 k-points) on 16 vCPUs (Intel Xeon), summing to 64 s.", "BoltzTraP2, band interpolation and Boltzmann transport (10 atoms, 6 bands, 351 irreducible k-points): 4 s on 4 vCPUs (AMD EPYC).", "Together these used 20 vCPU-minutes."]}}